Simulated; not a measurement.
{"formula": "Nd2CdGe2", "space_group": "P4/mbm", "property": "surface energy and work function", "of": {"face": "(2 0 1)", "termination": "Ge, with Nd at 0.27 Å beneath it as cut"}, "method": {"name": "r²SCAN on a slab", "program": "our DFT code", "known_error": "In our r²SCAN tests, work functions were 0.2 eV too low on average and up to 0.7 (37 faces of 16 crystals), and five elements' mean surface energies within 21% of measurement; compounds' are untested."}, "notes": ["The surface stress is rough: in our test on one face of a metal, it went from 0.8 to 1.9 N/m with the mesh and the thickness.", "The cut breaks 14.0 Nd–Ge (3.05 to 3.15 Å), 9.3 Nd–Cd (3.50 Å), 7.0 Nd–Nd (3.81 to 3.89 Å) and 4.7 Cd–Ge (2.99 Å) bonds per nm², for the two new faces together.", "The slab is bare and stoichiometric. A learned potential (PET-OMat) chose its cut and starting positions, from which r²SCAN relaxed it. A reconstruction may have been missed, and no other thickness was tried.", "The remaining notes are on the crystal's structure and ground state.", "Nd is calculated as trivalent, with its 4f electrons held in the core, so their moment and levels are left out. Its PAW file is pslibrary's, regenerated with an added f projector that was set by agreement with VASP."], "structure": {"cell": {"a": 7.492, "c": 4.344}, "sites": [["Nd", "4g", 0.1799, 0.6799, 0], ["Cd", "2b", 0, 0, 0.5], ["Ge", "4h", 0.3815, 0.8815, 0.5]], "relaxed_in": "r²SCAN", "starting_structure": "a calculated one from the Materials Project", "slab": {"atoms": 40, "thickness_A": 11.3, "surface_cell": {"a": 7.49, "b": 11.47, "gamma": 90.0}}}, "values": {"surface_energy_J_per_m2": 1.03, "work_function_eV": 3.61, "tensile_surface_stress_averaged_over_directions_N_per_m": 1.1, "outer_atoms_move_out_from_slab_middle_A": {"Ge": -0.02}}, "ground_state": {"method": "r²SCAN", "program": "our DFT code", "energy_above_hull_meV_per_atom": 0, "magnetic_order_without_4f_moments": "none"}, "run_times": {"this_property": ["The learned potential PET-OMat, first guess at the structure, which DFT may not use (10 atoms): 7 s on 4 vCPUs (AMD EPYC).", "The learned potential PET-OMat, screening and relaxations of candidate slabs, 3 runs (at most 112 atoms): from 32 s (1 face) to 3.5 min (12 faces) on 16 vCPUs, summing to 4.9 min.", "Our DFT code, r²SCAN relaxation in a fixed cell, 5 runs (cell with vacuum): from 38 s (20 atoms, 45 k-points, 5 steps) to 1.8 min (30 atoms, 36 k-points, 5 steps) on 16 vCPUs, summing to 5.6 min.", "Our DFT code, r²SCAN single point, 9 runs: from 15 s (10 atoms, 936 k-points) to 74 s (20 atoms, 104 k-points, cell with vacuum) on 16 vCPUs, summing to 7.1 min.", "Together these used 4.7 vCPU-hours.", "These runs were for 5 cuts of its faces together."]}}